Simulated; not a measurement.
{"formula": "Sc4C2SbS", "space_group": "P-6m2", "property": "relaxed structure and formation energy", "method": {"name": "r²SCAN", "program": "dft", "known_error": "On compounds other than oxides and halides in our tests, it missed measured formation enthalpies by 0.06 eV per atom and volumes by 1.6% on average. Its competing phases and elements may have used one too. Put on one zero, their energies agreed within 0.13 meV per atom in nine of ten, but about one magnetic run in fifty ended in another state."}, "notes": ["A learned potential took the relaxation's first steps, and DFT finished it. No distortion of lower symmetry was looked for, except any that an order of spins or orbitals brings, so the crystal may be unstable against one.", "The values with spin–orbit coupling rest on a further run, with no atom moved. All the others leave it out.", "The hull is built from a list of measured and predicted phases of these elements, in the same method. Most of those were relaxed by a learned potential and then loosely by DFT, which in a few left the potential's cell as it was.", "In our tests the cohesive energies of 22 transition metals missed by 0.4 eV per atom on average, and a compound carries its elements' errors in proportion.", "The states at the Fermi level are averaged over about 0.1 eV.", "A label such as Sc1 counts that element's sites, in the structure's order.", "Our list of phases has no other structure of this formula, so none was compared."], "values": {"formation_energy_eV_per_atom": -1.213, "energy_above_hull_meV_per_atom": 1, "cohesive_energy_eV_per_atom": 5.82, "band_gap_eV": 0.0, "states_at_fermi_level_per_eV_per_atom": 0.16, "unenhanced_sommerfeld_coefficient_mJ_per_K2_per_mol_of_atoms": 0.37, "density_g_per_cm3": 4.45, "volume_Å3_per_atom": 16.68, "magnetic_order": "none", "formation_energy_with_spin_orbit_eV_per_atom": -1.214, "band_gap_with_spin_orbit_eV": 0.0, "states_at_fermi_level_with_spin_orbit_per_eV_per_atom": 0.16, "dimensions_of_bonding": 3, "is_polar": false, "nearest_neighbours_Å": {"Sc–C": 2.3, "Sc–S": 2.64, "Sc–Sb": 3.08}, "neighbours": {"Sc1": "3 C at 2.34 Å, 3 S at 2.64 Å and 10 Sc (3 at 3.13, 6 at 3.44 and 1 at 3.50 Å) [ScC₃S₃ octahedron, angles 81 to 94°]", "Sc2": "3 C at 2.30 Å, 3 Sb at 3.08 Å and 9 Sc (3 at 3.13 and 6 at 3.44 Å)", "C": "6 Sc (3 at 2.30 and 3 at 2.34 Å)", "Sb": "6 Sc at 3.08 Å and 6 Sb at 3.44 Å [anticuboctahedron]", "S": "6 Sc at 2.64 Å"}, "lowest_mixture_of_other_formulas": [{"formula": "Sc2CS", "space_group": "R-3m", "share_of_atoms": 0.5, "formation_energy_eV_per_atom": -1.551, "structure_is_from": "Alexandria"}, {"formula": "Sc3C4", "space_group": "P4/mnc", "share_of_atoms": 0.175, "formation_energy_eV_per_atom": -0.554, "structure_is_from": "the Materials Project"}, {"formula": "Sc4CSb2", "space_group": "I4/mmm", "share_of_atoms": 0.175, "formation_energy_eV_per_atom": -0.993, "structure_is_from": "OQMD"}, {"formula": "ScSb", "space_group": "Fm-3m", "share_of_atoms": 0.15, "formation_energy_eV_per_atom": -1.121, "structure_is_from": "the Materials Project"}], "energy_above_that_mixture_meV_per_atom": 1}, "structure": {"cell": {"a": 3.436, "c": 13.053}, "sites": [["Sc", "2g", 0, 0, 0.366], ["Sc", "2h", "1/3", "2/3", 0.181], ["C", "2i", "2/3", "1/3", 0.2703], ["Sb", "1a", 0, 0, 0], ["S", "1d", "1/3", "2/3", 0.5]], "relaxed_in": "r²SCAN", "before_relaxation": {"source": "a calculated one from the Open Quantum Materials Database", "space_group": "P-6m2", "cell": {"a": 3.432, "c": 13.134}, "sites": [["Sc", "2g", 0, 0, 0.3664], ["Sc", "2h", "1/3", "2/3", 0.1822], ["C", "2i", "2/3", "1/3", 0.2703], ["Sb", "1a", 0, 0, 0], ["S", "1d", "1/3", "2/3", 0.5]]}}, "notes_on_the_results": {"notes": ["Through its 3 C and 3 S, Sc1 shares a face with 1 Sc, edges with 9 Sc, and corners with 9 Sc (Sc–C/S–Sc 136 to 178°). Through its 3 C, Sc2 shares edges with 3 Sc, and corners with 9 Sc (Sc–C–Sc 97 to 178°). That count leaves out Sb.", "The formation energy is relative to hcp Sc (ferromagnetic in r²SCAN, unlike the real metal; the moments lower that metal by about 40 meV per Sc atom), graphite, rhombohedral Sb and orthorhombic S₈.", "No lower state came from starting with parallel spins."]}, "run_times": {"relaxation_and_ground_state": ["The learned potential PET-MAD, first guess at the structure, which DFT may not use (8 atoms): 12 s on 4 vCPUs (AMD EPYC).", "r²SCAN single point, 5 runs (8 atoms): from 9 s (300 k-points, light settings) to 19 s (784 k-points) on 4 vCPUs (AMD EPYC), summing to 74 s.", "r²SCAN relaxation (8 atoms, 363 k-points, 5 steps): 25 s on 4 vCPUs (AMD EPYC).", "r²SCAN single point with band energies (8 atoms, 432 k-points, bands at 144 k-points): 33 s on 4 vCPUs (AMD EPYC).", "r²SCAN single point with density of states (8 atoms, 243 k-points, 1,944-point k-mesh for the density of states): 19 s on 4 vCPUs (AMD EPYC).", "r²SCAN+SOC single point with density of states (8 atoms, 243 k-points, 1,944-point k-mesh for the density of states): 31 s on 16 vCPUs (AMD EPYC).", "Together these used 19 vCPU-minutes."]}}